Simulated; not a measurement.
{"formula": "CuP4Se3Cl", "space_group": "P2_1/c", "property": "band gap", "method": {"name": "HSE06, without phonons or spin–orbit coupling, but for the values that name the coupling", "program": "dft", "known_error": "In our tests on 80 compounds of Cu or Ag, HSE06 missed the measured gap by 0.35 eV on average, and was usually too narrow."}, "notes": ["HSE06's band edges were sought on its k-mesh, at points where the ground state's bands lie at or near their edges, and where its own levels pointed to a narrower gap. So a place that symmetry doesn't fix is usually taken from those bands, and is only rough.", "Coordinates of k are in the reciprocal axes of the conventional cell.", "The remaining notes are on the crystal's structure and ground state.", "r²SCAN binds monovalent Cu in halides too weakly against divalent Cu and the metal, by 0.3 to 0.5 eV for each Cu atom in our tests against measurement. So it makes the real CuCl, CuBr and CuI unstable, and halides with less Cu too stable."], "values": {"band_gap_eV": 2.5, "gap_type": "indirect, but nearly direct", "valence_top_at": "zone-boundary point k = (0.5, 0, 0)", "conduction_bottom_at": "near k = (0.63, 0.02, −0.37)", "least_direct_gap_eV": 2.52, "least_direct_gap_at": "near k = (0.39, 0.06, 0.29)", "band_gap_with_spin_orbit_eV": 2.48}, "structure": {"cell": {"a": 12.327, "b": 11.196, "c": 6.378, "beta": 100.96}, "sites": [["Cu", "4e", 0.0165, 0.1425, 0.24], ["P", "4e", 0.1438, 0.5698, 0.2076], ["P", "4e", 0.1591, 0.0435, 0.431], ["P", "4e", 0.221, 0.6469, 0.9477], ["P", "4e", 0.4091, 0.0355, 0.7761], ["Se", "4e", 0.2829, 0.5178, 0.4732], ["Se", "4e", 0.3068, 0.1604, 0.5394], ["Se", "4e", 0.404, 0.632, 0.0716], ["Cl", "4e", 0.0294, 0.1677, 0.8901]], "relaxed_in": "r²SCAN+rVV10", "starting_structure": "a calculated one from the Materials Project"}, "ground_state": {"method": "r²SCAN+rVV10", "program": "dft", "energy_above_hull_meV_per_atom": 17, "band_gap_eV": 1.67, "magnetic_order": "none"}, "notes_on_the_results": {"notes": ["The gap with spin–orbit coupling is HSE06's, less the 0.02 eV that the coupling takes from the gap in r²SCAN on this structure."]}, "run_times": {"this_property": ["HSE06 single point with band energies (36 atoms, 12 k-points, bands at 8 k-points): 67 s on 32 vCPUs (Intel Xeon).", "r²SCAN single point (36 atoms, 12 k-points): 19 s on 4 vCPUs (AMD EPYC).", "r²SCAN single point (36 atoms, 54 k-points): 19 s on 16 vCPUs (AMD EPYC).", "r²SCAN single point with band energies, 4 runs (36 atoms, 12 k-points): from 16 s (bands at 15 k-points) to 49 s (bands at 61 k-points) on 16 vCPUs (AMD EPYC), summing to 2.1 min.", "r²SCAN+SOC single point with band energies (36 atoms, 12 k-points, with a search for the band edges over many further k-points): 61 s on 16 vCPUs (AMD EPYC).", "Together these used 91 vCPU-minutes.", "Of these, the runs added for a study of the band edges with spin–orbit coupling (methods run: r²SCAN, r²SCAN+SOC) used 56 vCPU-minutes.", "A calculation may also rest on runs that weren't added for it."]}}